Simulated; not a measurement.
{"formula": "WOBr4", "space_group": "I4", "property": "phonon spectrum", "method": {"name": "harmonic phonons by finite displacements in r²SCAN+rVV10", "program": "The DFT code for the forces and phonopy 4.13 for the dynamical matrices, with our own scripts for the force constants, their interpolation and the sums", "known_error": "In our tests of r²SCAN on insulators without moments, the highest optical frequency at Γ, without any longitudinal shift, was typically 1.3% from the measured one (91 crystals) and the entropy at 298 K 1.2% (62), with nine in ten within about 6 and 4%, but one soft polar mode was 30% too low. Those tests had phonopy's usual interpolation, and not this one, which hasn't been tested against measurement. It's least sure for the softest sound waves, which it can make too stiff or too soft, and so for the displacements, above all in layers, chains or molecules."}, "notes": ["The force constants are from frozen waves at 4 distinct wavevectors, on a superlattice that is at least 7 Å across.", "The LO–TO splitting is from Born charges and ε∞ found by perturbation theory with r²SCAN.", "The optical frequencies at Γ are without the shift of the longitudinal modes.", "The sums over the modes are given whether or not the crystal survives to each temperature, and leave out anharmonicity and thermal expansion.", "An instability between the calculated wavevectors could be missed, as could a weak one to a uniform strain.", "The Debye temperature is that of a Debye spectrum with the same mean frequency, and can lie far from the usual one, which rests on the sound waves.", "Wavevectors q are in the reciprocal axes of the conventional cell. After ≡ comes the shortest equivalent one.", "The values leave out spin–orbit coupling.", "The remaining notes are on the crystal's structure and ground state.", "The gap of a halide in r²SCAN+rVV10 is typically 25 to 35% too narrow, by our tests.", "With spin–orbit coupling a gap in r²SCAN+rVV10 is usually too narrow, so it needn't be nearer the real one than the gap without."], "caution": "Some of these results are doubtful; see the notes after them.", "structure": {"cell": {"a": 9.03, "c": 3.85}, "sites": [["W", "2a", 0, 0, 0], ["O", "2a", 0, 0, 0.4557], ["Br", "8c", 0.0715, 0.7388, 0.9377]], "relaxed_in": "r²SCAN+rVV10", "starting_structure": "a calculated one from the Materials Project"}, "values": {"has_imaginary_modes": false, "highest_frequency_cm-1": 953, "optical_frequencies_at_gamma_cm-1": [63, 70, 84, 84, 97, 97, 116, 138, 193, 233, 233, 238, 353, 353, 734], "highest_longitudinal_frequency_at_gamma_cm-1": 841, "frequencies_at_zone_boundary_cm-1": {"q = (1/2, 1/2, 0)": [23, 23, 42, 54, 68, 80, 86, 91, 107, 117, 135, 196, 224, 237, 267, 352, 357, 734], "q = (0, 0, 1) ≡ (1, 0, 0)": [32, 45, 47, 47, 66, 82, 82, 103, 103, 118, 130, 200, 236, 255, 255, 354, 354, 734], "q = (1/2, 0, 1/2)": [55, 56, 57, 63, 64, 81, 93, 113, 114, 134, 189, 196, 225, 226, 269, 328, 328, 951]}, "dispersion_cm-1": {"(ζ, 0, 0)": {"ζ = 0": [0, 0, 0, 63, 70, 84, 84, 97, 101, 116, 138, 193, 233, 238, 265, 353, 358, 734], "ζ = 1/4*": [13, 16, 20, 61, 70, 83, 84, 97, 102, 117, 137, 193, 235, 238, 263, 353, 358, 734], "ζ = 1/2*": [23, 30, 35, 55, 68, 83, 83, 98, 102, 118, 135, 195, 237, 242, 258, 353, 356, 734], "ζ = 3/4*": [30, 40, 44, 50, 67, 82, 82, 101, 103, 118, 131, 198, 235, 251, 255, 354, 355, 734], "ζ = 1": [32, 45, 47, 47, 66, 82, 82, 103, 103, 118, 130, 200, 236, 255, 255, 354, 354, 734]}, "(ζ, ζ, 0)": {"ζ = 0": [0, 0, 0, 63, 70, 84, 84, 97, 101, 116, 138, 193, 233, 238, 265, 353, 358, 734], "ζ = 1/8*": [9, 9, 16, 62, 70, 83, 84, 97, 101, 117, 138, 193, 232, 238, 266, 353, 358, 734], "ζ = 1/4*": [16, 17, 29, 59, 70, 82, 85, 95, 103, 117, 137, 194, 229, 238, 266, 353, 358, 734], "ζ = 3/8*": [21, 22, 38, 56, 69, 80, 85, 92, 106, 117, 136, 196, 225, 237, 267, 352, 357, 734], "ζ = 1/2": [23, 23, 42, 54, 68, 80, 86, 91, 107, 117, 135, 196, 224, 237, 267, 352, 357, 734]}, "(0, 0, ζ)": {"ζ = 0": [0, 0, 0, 63, 70, 84, 84, 97, 97, 126, 138, 193, 233, 233, 238, 353, 353, 841], "ζ = 1/4*": [32, 32, 61, 73, 74, 76, 76, 108, 109, 137, 178, 190, 227, 228, 244, 340, 341, 904], "ζ = 1/2*": [55, 55, 57, 65, 66, 80, 92, 112, 116, 134, 189, 196, 225, 227, 269, 328, 328, 952], "ζ = 3/4*": [41, 44, 49, 73, 81, 81, 82, 107, 110, 131, 163, 194, 240, 240, 242, 341, 341, 854], "ζ = 1": [32, 45, 47, 47, 66, 82, 82, 103, 103, 118, 130, 200, 236, 255, 255, 354, 354, 734]}}, "density_of_states": {"bin_width_cm-1": 50, "percent_of_modes": [11, 30, 18, 9, 13, 4, 8, 3, 0, 0, 0, 0, 0, 0, 1, 1, 1, 1, 2, 0]}, "mean_frequency_cm-1": 189, "mean_frequency_by_element_cm-1": {"W": 161, "O": 491, "Br": 120}, "debye_temperature_of_the_mean_frequency_K": 362, "widest_gap_cm-1": 376, "branch_groups": [{"branches": 12, "range_cm-1": [0, 200], "kinetic_energy_percent": {"Br": 83, "W": 16}}, {"branches": 3, "range_cm-1": [223, 269], "kinetic_energy_percent": {"Br": 66, "W": 33}}, {"branches": 2, "range_cm-1": [328, 358], "kinetic_energy_percent": {"O": 94}}, {"branches": 1, "range_cm-1": [734, 953], "kinetic_energy_percent": {"O": 95}}], "zero_point_energy_meV_per_atom": 35.1, "vibrational_free_energy_meV_per_atom": {"50 K": 34, "100 K": 28, "200 K": 4, "298 K": -30, "600 K": -176, "1000 K": -429}, "vibrational_entropy_J_per_K_mol_atoms": {"50 K": 6.8, "100 K": 15.9, "200 K": 28.9, "298 K": 37.6, "600 K": 54.1, "1000 K": 66.6}, "isochoric_heat_capacity_J_per_K_mol_atoms": {"50 K": 9.9, "100 K": 16.2, "200 K": 21.0, "298 K": 22.6, "600 K": 24.2, "1000 K": 24.7}, "isochoric_specific_heat_at_298_K_J_per_g_K": 0.261, "mean_on_site_force_constant_N_per_m": {"W": 445, "O": 291, "Br": 91}, "rms_displacement_along_one_axis_at_298_K_Å": {"W": 0.103, "O": 0.121, "Br": 0.138}, "rms_displacement_along_one_axis_at_0_K_Å": {"W": 0.033, "O": 0.058, "Br": 0.05}, "rms_displacement_by_axis_at_298_K_Å": {"W": {"c": 0.076, "perpendicular to c": 0.115}, "O": {"c": 0.08, "perpendicular to c": 0.136}, "Br": {"c": 0.146, "perpendicular to c": 0.134}}}, "ground_state": {"method": "r²SCAN+rVV10", "program": "dft", "energy_above_hull_meV_per_atom": 0, "magnetic_order": "none"}, "notes_on_the_results": {"notes": ["For the interpolation, each force constant, apart from the dipoles' part, which is summed by Ewald's method, is shared among its pair's periodic images, with weights that fall as the seventh power of their distance, and the shares are then adjusted to meet Born and Huang's conditions of rotational invariance and zero stress. That leaves the modes at the superlattice's own wavevectors as they were calculated.", "The zone's boundary is listed only where a wave doubles the cell. The softest mode there has 57% of its kinetic energy on Br and 40% on W, and moves the atoms mostly perpendicular to c.", "The displacements are rough, since they rest on long waves that slide layers, chains or molecules past one another.", "The dispersion's lines are in the reciprocal axes of the conventional cell, and run from Γ up to the wave that doubles the primitive cell. A point with * is interpolated, which is least sure for the lowest branches, and can make a real mode imaginary, or an imaginary one real. At ζ = 0 the longitudinal modes have their shift for that direction. On a superlattice under 10 Å across, a low mode with * can be off by half or more, as one was in our test of HfVGe."]}, "run_times": {"this_property": ["r²SCAN+rVV10 single point, 11 runs (6 atoms, 192 k-points): 12 to 15 s each on 4 vCPUs (AMD EPYC), summing to 2.6 min.", "r²SCAN+rVV10 single point, 33 runs (12 atoms, 96 k-points): 9 to 12 s each on 16 vCPUs (AMD EPYC), summing to 5.7 min.", "r²SCAN DFPT permittivity and Born charges with their ground state (6 atoms, 160 k-points, further k-points of its own for the field's response): 9 s on 16 vCPUs (AMD EPYC).", "phonopy, phonon spectrum and thermal properties from given force constants (6 atoms): 3 s on 4 vCPUs (AMD EPYC).", "phonopy, phonon spectrum and thermal properties from given force constants (6 atoms): 12 s on 1 vCPU (Intel Xeon).", "phonopy, phonon density of states from given force constants (6 atoms): 5 s on 1 vCPU (Intel Xeon).", "phonopy, phonon dispersion from given force constants (6 atoms): 1 s on 1 vCPU (Intel Xeon).", "Together these used 1.7 vCPU-hours."]}}